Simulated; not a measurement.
{"formula": "AgHg2Br5", "space_group": "Cm", "property": "Bader charges", "method": {"name": "r²SCAN+rVV10, with Bader's analysis of the density", "program": "our DFT code", "known_error": "In our tests on over 100 crystals, our DFT code's and VASP's mean charges of an element differed by 0.01 e in the median, and by about 0.3 e at most, in perchlorates, where our DFT code's match a calculation with all the electrons."}, "notes": ["Sites are numbered by element in the order of the structure's list, and are given only where an element's atoms differ by 0.05 e or more.", "A Bader charge is not an oxidation state: in a salt it's usually smaller, and in an alloy it also counts how the atoms share the space.", "Our own script averages the atoms' charges, and gives any maximum of the density on a bond between two like atoms of a non-metal or metalloid to those atoms.", "The values leave out spin–orbit coupling.", "The remaining notes are on the crystal's structure and ground state.", "r²SCAN+rVV10 puts Cu's and Ag's filled d levels too high, so such a compound's gap is typically 1 to 2 eV too narrow, and can close."], "caution": "The crystal's structure or ground state is in some doubt; see the notes after the results.", "structure": {"cell": {"a": 12.139, "b": 6.061, "c": 8.487, "beta": 131.05}, "sites": [["Ag", "2a", 0, 0, 0], ["Hg", "2a", 0.185, 0, 0.5668], ["Hg", "2a", 0.6015, 0, 0.7962], ["Br", "2a", 0.1107, 0, 0.7982], ["Br", "2a", 0.2931, 0, 0.3874], ["Br", "2a", 0.4987, 0, 0.9819], ["Br", "2a", 0.7012, 0, 0.6028], ["Br", "2a", 0.8953, 0, 0.1965]], "relaxed_in": "r²SCAN+rVV10", "starting_structure": "a calculated one from the Alexandria database"}, "values": {"mean_charges_e": {"Ag": 0.54, "Hg": 0.74, "Br": -0.4}, "charges_of_unlike_sites_e": {"Br1": -0.42, "Br2": -0.38, "Br3": -0.37, "Br4": -0.38, "Br5": -0.47}, "mean_basin_volumes_Å3": {"Ag": 20.2, "Hg": 21.6, "Br": 34.0}}, "ground_state": {"method": "r²SCAN+rVV10", "program": "our DFT code", "energy_above_hull_meV_per_atom": 46, "magnetic_order": "none"}, "notes_on_the_results": {"notes": ["The remaining notes are on the crystal's structure and ground state.", "The crystal's relaxation began in space group P1 with 8 atoms in the primitive cell, and ended within 0.03 Å of the higher symmetry of space group Cm.", "The crystal's strongest bonds, judged by their lengths, formed layers before its relaxation, and now form a three-dimensional network."]}, "run_times": {"this_property": ["Our DFT code, r²SCAN+rVV10 single point with Bader charges (8 atoms, 180 k-points): 30 s on 16 vCPUs (Intel Xeon)."]}}